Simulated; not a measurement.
{"formula": "LuBi3O6", "space_group": "R-3", "property": "point defect", "of": {"defect": "interstitial Lu"}, "method": {"name": "r²SCAN supercell at one k-point, searched from several starting structures in PBEsol, relaxed in VASP, given its energies by single points in our DFT code, corrected for its size, and set against HSE06's band edges", "program": "VASP 6.6.1 for the supercells' structures, with our DFT code for their energies, our DFT code for the band edges and the permittivity, and pydefect 0.10.1 for the correction", "known_error": "This sort of defect wasn't checked systematically, but donors' levels deeper than 0.1 eV were 0.4 eV from measured ones on average, and anion vacancies' 0.6 eV; formation energies were 0.5 eV off for Schottky and Frenkel pairs, nearly all in halides, and a like calculation of neutral oxygen vacancies was 0.8 eV off. All those tests but the oxygen vacancies' had VASP's energies for the supercells, and not our DFT code's. The cells weren't relaxed again in our DFT code, which would usually change the energies only slightly. A capture's relaxation and emission peak are more sensitive to that."}, "notes": ["Charges from +3 to +1 were calculated, in a supercell of 60 atoms whose images lie 10.3 Å apart. There, at one mean-value k-point, away from Γ, VASP relaxed nine defect structures with PBEsol, and then, with r²SCAN, the best at each charge that the defect held. A relaxation stops, often at its first step in the second functional, once it is predicted to gain under 4 meV more in the first or 8 meV in the second, and that gain is counted. One that runs out of steps may have up to 50 meV left. The size correction (after Kumagai and Oba) uses a static permittivity of 19 to 41 by axis.", "Each charge's spin was chosen at a k-point that splits degenerate levels, and in PBEsol unless another came close there, so a higher one may be the true one. Only its likeliest places were calculated, so a lower one may have been missed. Only the nearest neighbours are listed, so longer bonds may be left out. In such a compound of Bi, HSE06's gap may be too wide as well as too narrow, and the levels' depths err with it. The edges' error also passes into the formation energies of charged states, and of those with a shallow or localised carrier.", "The remaining notes are on the crystal's structure and ground state.", "With spin–orbit coupling a gap in r²SCAN is usually too narrow, so it needn't be nearer the real one than the gap without."], "caution": "Some of these results are doubtful; see the notes after them.", "structure": {"cell": {"a": 10.336, "c": 10.951}, "sites": [["Lu", "3a", 0, 0, 0], ["Lu", "3b", 0, 0, 0.5], ["Bi", "18f", 0.0494, 0.257, 0.2058], ["O", "18f", 0.021, 0.1737, 0.869], ["O", "18f", 0.0526, 0.202, 0.3921]], "relaxed_in": "r²SCAN", "starting_structure": "a calculated one from the Materials Project"}, "values": {"host_band_gap_eV": 3.45, "stable_charges": [3, 1], "further_charges_may_be_stable": true, "transition_levels": [{"charges": "+3/+1", "above_valence_band_eV": 2.18, "below_conduction_band_eV": 1.27}], "formation_energy_with_fermi_level_at_valence_band_top_eV": {"+3": -3.19, "+2": -0.59, "+1": 1.18}, "formation_energy_with_fermi_level_in_mid_gap_eV": 2.0, "growth_for_these_energies": {"favours_the_defect": "most", "chemical_potentials_from_elements_at_0_K_eV": {"Lu": -6.44}, "in_equilibrium_with": ["the phases into which the crystal would decompose, in its place", "elemental Bi", "solid Bi₂O₃ from the Materials Project", "solid Lu₂O₃ from the Materials Project"]}, "opposite_growth": {"chemical_potentials_from_elements_at_0_K_eV": {"Lu": -8.0}, "in_equilibrium_with": ["the phases into which the crystal would decompose, in its place", "O₂ gas at 1000 K and 1 bar", "solid Lu₂O₃ from the Materials Project"], "adds_to_formation_energy_eV": 1.56}, "capture_of_a_carrier": {"charge_before": 1, "captures": "hole", "zero_phonon_line_eV": 1.78, "relaxation_energy_eV": 0.72, "mean_phonon_energy_meV": 39, "huang_rhys_factor": null, "classical_barrier_to_nonradiative_capture_eV": 0.38, "emission_peak_if_radiative_eV": 1.05, "emission_width_at_300_K_eV": 0.5}}, "ground_state": {"method": "r²SCAN", "program": "our DFT code", "energy_above_hull_meV_per_atom": 67, "magnetic_order": "none"}, "notes_on_the_results": {"notes": ["Aligned by the mean electrostatic potential, HSE06's valence-band top lies 0.50 eV below r²SCAN's, and its conduction-band bottom 0.21 eV above r²SCAN's, whose gap is 2.75 eV with the supercell's settings. These values leave out spin–orbit coupling, which narrows the ground state's gap by 0.25 eV. Unless it is said below, a deep level stays put while those edges move, so its depth changes by that edge's shift.", "The formation energies and levels are from single points in our DFT code with r²SCAN, at the same k-point, on the structures that VASP relaxed: the perfect cell's and the defect's at charges of +3, +2 and +1. The elements' energies are our DFT code's too, as the chemical potentials are. The structures, the spins, the orbitals that decide which states count, the band masses and the relaxation that follows a capture are VASP's. So are r²SCAN's own gap and band edges above, and the energy by which the perfect crystal traps a carrier, which therefore compares only roughly with the energies here.", "The level (+3/+1) takes more than one electron at once (negative U), and there the charge +2 lies 0.41 eV higher. It isn't known whether the defect can turn negative.", "At a charge of +3, it has 5 O at 2.11 to 2.31 Å, and one Bi atom has moved 0.7 Å away from it. At a charge of +1, it has 5 O at 2.11 to 2.27 Å, and one Bi atom has moved 1.4 Å away from it.", "These energies put the crystal 67 meV per atom above its competing phases of other formulas, so it is taken as level with them, which narrows the chemical potentials' range or fixes them. From its element at 0 K, whatever else that would form, it costs 6.44 eV less.", "At a charge of +1 the defect can capture a hole from the valence-band top, which frees 1.78 eV. The atoms then move, by 9.7 amu^½ Å in mass-weighted distance, and give 0.72 eV to phonons, so the emission peaks at 1.05 eV. Of that relaxation, 0.26 eV is the correction for the cell's size, mostly for the ions' polarisation beyond it. The motion and its forces are only those within the cell. By the forces that set off that motion, the phonons' mean energy is 39 meV, and so the Huang–Rhys factor is 19. That makes the band 0.39 eV wide at half its height in the cold, and 0.50 eV at 300 K. The two states' parabolas cross 0.38 eV up, which is the classical barrier to capture without light. Any error in HSE06's gap passes into these energies. This capture is at the level (+2/+1), 1.78 eV above the valence-band top and 1.68 eV below the conduction-band bottom. That isn't among the levels above, since the state at a charge of +2 misses being stable by 0.41 eV where it comes nearest. In that state, with one unpaired electron and 53% of the atoms' spin on one Bi, it has 5 O at 2.09 to 2.26 Å, and one Bi atom has moved 1.2 Å away from it. Stiff modes rule the phonons' mean energy, and far softer ones the atoms' motion, so that Huang–Rhys factor can't be trusted. The hole is taken from its band's edge, though by this method it first traps itself in this crystal, by 0.44 eV, which would lower the zero-phonon line by as much. In our tests in GaN, this method's emission peaks were 0.15 to 0.9 eV too low.", "These further numbers aren't settled. With a calculated band mass of 1.2 free-electron masses, a hydrogen-like model would bind the electron at a charge of 0 by roughly 0.017 eV.", "No charge more negative than +1 was calculated. The defect may rearrange again to take more carriers, so which of those are stable isn't known.", "These numbers aren't settled, and are only for information. With the Fermi level at the valence-band top, the formation energy came out at 4.62 eV or less at a charge of 0. A bound isn't a run's energy, but that of the next charge with a weakly bound carrier added.", "O₂ is taken as no richer than at 1000 K and 1 bar, and all else is at 0 K. With the Fermi level less than 1.06 eV above the valence-band top its energy is below zero, so it would form until it had pushed the Fermi level back. No growth is in equilibrium with so unstable a crystal. Its own atoms' chemical potentials are on average 0.07 eV higher than those that are used, and one element's may be many times that, which would shift the formation energies, but not the levels.", "The remaining notes are on the crystal's structure and ground state.", "Without spin–orbit coupling, a wide gap in r²SCAN of an oxide of Bi is typically within about 10% of the measured edge of absorption."]}, "run_times": {"this_property": ["Our DFT code, r²SCAN single point, 5 runs: from 15 s (20 atoms, 54 k-points) to 65 s (61 atoms, 1 k-point, spin-polarised, charged cell) on 4 vCPUs, summing to 2.9 min.", "Our DFT code, HSE06 single point with band energies (20 atoms, 54 k-points, bands at 1 k-point): 2.3 min on 16 vCPUs (AMD EPYC).", "Our DFT code, r²SCAN single point with band energies (20 atoms, 54 k-points, bands at 4 k-points): 6 s on 4 vCPUs (AMD EPYC 9R45).", "Our DFT code, r²SCAN DFPT Γ-point phonons, permittivity and Born charges with their ground state (20 atoms, 54 k-points, further k-points of its own for the field's response): 3.7 min on 4 vCPUs (Intel Xeon 6975P-C).", "pydefect, finite-size charge corrections, 14 runs: 2 to 3 s each on 4 vCPUs (AMD EPYC), summing to 31 s.", "Its runs, timed or not, include those on the perfect crystal, and any on an element, but not those behind its hull of competing phases."]}}